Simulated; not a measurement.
{"formula": "Sr2Rh7P6", "space_group": "P-42_1m", "property": "electric field gradients and quadrupole couplings", "method": {"name": "r²SCAN", "program": "dft", "known_error": "In our tests on 74 crystals, 83 quadrupole couplings of various elements lay typically 10% from the measured ones, and within 25% four times in five, though small ones can be far off."}, "notes": ["The gradients are for atoms at rest. Vzz is the tensor's principal value of largest size. A coupling is the size of eQVzz/h, for the isotope's tabulated quadrupole moment Q (Stone, IAEA, INDC(NDS)-0833, 2021). A site's number counts its element's sites in the structure's order."], "structure": {"cell": {"a": 11.116, "c": 4.107}, "sites": [["Sr", "4e", 0.161, 0.661, 0.2495], ["Rh", "2a", 0, 0, 0], ["Rh", "4e", 0.3469, 0.8469, 0.7384], ["Rh", "8f", 0.0374, 0.2233, 0.7526], ["P", "4e", 0.4272, 0.9272, 0.236], ["P", "8f", 0.1113, 0.1422, 0.2735]], "relaxed_in": "r²SCAN", "starting_structure": "a measured one from the Crystallography Open Database"}, "values": {"sites": {"Sr": {"Vzz_1e21_V_per_m2": -1.92, "asymmetry": 0.69, "Vzz_axis": "at right angles to c", "isotope": "87Sr", "quadrupole_coupling_size_MHz": 14.1, "highest_NQR_line_MHz": 2.27}, "Rh1": {"Vzz_1e21_V_per_m2": 4.62, "asymmetry": 0.0}, "Rh2": {"Vzz_1e21_V_per_m2": -3.3, "asymmetry": 0.03}, "Rh3": {"Vzz_1e21_V_per_m2": -3.77, "asymmetry": 0.63}, "P1": {"Vzz_1e21_V_per_m2": 3.65, "asymmetry": 0.59}, "P2": {"Vzz_1e21_V_per_m2": -2.93, "asymmetry": 0.5}}}, "ground_state": {"method": "r²SCAN", "program": "dft", "energy_above_hull_meV_per_atom": 7, "magnetic_order": "none"}, "notes_on_the_results": {"notes": ["At Rh1, Rh2, Rh3, P1 and P2, a coarser mesh of k-points may change the gradient by up to a quarter, or by 0.04 × 10²¹ V/m² where it is small."]}, "run_times": {"this_property": ["r²SCAN single point with electric field gradients, 2 runs (30 atoms): 21 s (108 k-points) and 41 s (224 k-points) on 16 vCPUs (AMD EPYC)."]}}